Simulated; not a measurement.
{"material": "amorphous SiO₂/largely crystalline HfO₂ with an oxide layer of 75% Ba and 25% Sc", "family": "dipole layers between amorphous silica and largely crystalline hafnia", "design": {"dopant": "Ba", "codopant": "Sc", "share": 25}, "added_cations_1e14_per_cm2": {"Ba": 5.44, "Sc": 1.81}, "method": "Learned potentials made this structure. NEP89 quenched the two films, and PET-MAD relaxed them, and then, with every mass set to 25 u, melted the middle of the stack at 5000 K, held it at 3200 K for 4.5 ps, cooled it to 1400 K in 9 ps and then to 100 K, and relaxed it. r²SCAN at 500 eV (PAW, Γ point, dipole correction) then relaxed it for up to 12 steps, towards 0.12 eV/Å. Atoms tagged 0 stayed where the potentials put them, and those tagged 2 moved as one body. The undoped stacks' and crystalline oxides' values were calculated beforehand in the DFT code, with the same PAW files. A threshold shift is the vacuum step of a blank, which is the same stack with a layer of HfO₂, less this stack's.", "check_against_measurements": "This method missed its check: for six elements, differences between mean shifts were 0.32 V off, where 0.25 was allowed and predicting no change gives 0.44. That supports a large change's direction, and not its size. The other quantities are unchecked. No measured shift was compared for Ba. Measured with Sc alone, in other stacks: −0.05 V for a whole film of its oxide, with fixed charge taken out (Adachi et al., ECS Transactions 11(4), 157, 2007).", "limits": "There is no silicon channel, gate metal or fixed charge, and the layer was put at the interface by hand. The potentials have no explicit long-range electrostatics. PET-MAD's energies favour large dipoles more than r²SCAN's do, so it probably exaggerates differences between layers. The slab's free faces can set its gap. The melt's height is fixed by an assumed volume for each oxide, which the added thickness mostly repeats.", "note": "This is one small glass. Its step scatters from glass to glass by 0.6 to 1.2 V, depending on the layer, so only the mean of many is a prediction. A state's shares are as the DFT code divides it among the atoms, and another division would give other shares.", "zero_of_the_shifts": "The blank only adds HfO₂ to HfO₂, which should shift nothing, yet its vacuum step lies 0.26 ± 0.05 V from that of the stack with no layer, for an unknown cause. So the zero of these shifts is unsure by about that much, and those from the blank were mostly more negative than the measured ones.", "threshold_shift_of_all_cells_V": {"mean": -1.13, "standard_error": 0.088, "cells": 126, "mean_from_the_stack_with_no_layer": -0.873}, "r2SCAN": {"vacuum_step_hafnia_less_silica_eV": -0.922, "slab_gap_eV": 4.139, "highest_filled_state_shares": {"O": 0.92, "Si": 0.0, "Hf": 0.03, "Sc": 0.01, "Ba": 0.04}, "lowest_empty_state_shares": {"O": 0.55, "Si": 0.03, "Hf": 0.1, "Sc": 0.04, "Ba": 0.27}, "threshold_shift_V": -0.46, "largest_force_left_eV_per_angstrom": 0.328, "dopants": {"Ba": {"effective_coordination_number": 5.57, "oxygen_bond_angstrom": 2.685, "share_of_its_oxygens_on_Si": 0.5, "share_of_its_oxygens_on_Hf": 0.54}, "Sc": {"effective_coordination_number": 4.28, "oxygen_bond_angstrom": 2.036, "share_of_its_oxygens_on_Si": 0.33, "share_of_its_oxygens_on_Hf": 0.56}}, "Si_O_Si_bridges": 43, "oxygens_on_one_Si": 10, "O_O_bonds": 0}, "structure_from_the_learned_potentials": {"cell_angstrom": [10.5, 10.5, 30.0], "elements": "O O O O O O O O Si O Si O O O Si O Si O O Si O Si O O Si Si Si O O O Si O O O Si O Si O O O Si O O O O O O O O Si Si Si Si O Si O O O O Si O O Si O Si O Si O O O Si Si Hf O O Hf Hf O O O O Hf O O O O O Hf O Hf O O O O Hf O O Hf O Hf O Hf O O O O O O Hf O O O O Hf Hf Hf O Hf O O Hf O O O Hf O Hf O O O Hf Hf O O Hf O Hf O O O Hf O Hf O O Sc Ba Ba O Sc O Ba Ba O O O Ba O O O Ba", "tags": "00101010110110110010100000011110010101010110100010100010111100111010101121212222121221211112112121121212221122221211212211212212212211211112121111111111111111111", "positions_angstrom": [[5.346, 7.885, 5.818], [6.791, 5.822, 6.219], [8.114, 9.487, 10.182], [0.037, 2.566, 7.034], [7.41, 10.133, 12.609], [3.437, 4.273, 8.453], [8.903, 4.868, 12.96], [1.665, 0.792, 6.066], [3.11, 9.133, 11.368], [7.75, 1.519, 10.787], [1.586, 2.216, 6.828], [7.348, 5.341, 10.299], [1.784, 9.93, 10.745], [2.336, 8.826, 7.565], [8.351, 0.493, 9.667], [1.66, 3.039, 10.273], [7.77, 0.373, 6.667], [4.191, 5.452, 6.195], [5.791, 6.403, 12.312], [1.474, 7.513, 8.041], [8.106, 7.53, 11.939], [8.383, 5.905, 6.488], [7.542, 0.557, 8.262], [5.347, 9.317, 8.015], [9.937, 8.491, 6.278], [5.214, 8.133, 9.129], [2.143, 9.734, 6.204], [0.66, 3.826, 12.526], [5.533, 1.569, 12.231], [3.98, 8.612, 10.081], [0.341, 0.05, 11.092], [5.153, 6.782, 8.214], [8.458, 3.424, 8.354], [2.931, 2.26, 12.479], [2.932, 2.97, 9.268], [3.81, 9.854, 12.568], [5.375, 6.476, 6.617], [4.744, 4.022, 12.637], [8.534, 5.994, 8.114], [2.501, 7.734, 12.039], [9.028, 3.075, 6.856], [9.932, 9.517, 12.026], [9.739, 4.594, 10.296], [8.937, 9.77, 6.368], [2.765, 5.374, 11.309], [9.098, 7.178, 5.742], [3.725, 9.862, 5.762], [1.899, 6.135, 7.261], [10.006, 0.576, 9.773], [8.52, 4.809, 9.224], [7.16, 1.26, 12.302], [2.922, 4.879, 7.022], [5.168, 9.394, 6.386], [10.449, 7.977, 7.733], [8.276, 6.069, 17.141], [0.84, 8.941, 5.499], [6.38, 7.776, 10.133], [0.551, 1.335, 12.089], [7.132, 6.214, 16.037], [1.496, 2.644, 11.816], [6.382, 10.398, 5.953], [2.355, 1.893, 8.215], [1.758, 6.597, 11.102], [4.21, 2.605, 10.217], [8.349, 9.109, 11.727], [8.192, 1.866, 6.159], [4.401, 2.686, 11.834], [2.261, 3.598, 6.23], [1.576, 7.172, 9.607], [8.988, 4.465, 6.004], [10.051, 4.926, 11.89], [6.898, 6.666, 11.172], [3.925, 2.384, 24.076], [7.382, 6.101, 18.548], [2.636, 4.137, 24.446], [2.526, 5.719, 16.55], [1.259, 4.136, 22.976], [0.137, 9.386, 22.679], [7.917, 5.879, 22.485], [7.912, 9.381, 22.484], [3.984, 0.736, 20.687], [3.922, 9.384, 24.076], [0.839, 5.771, 18.91], [5.39, 5.885, 22.678], [5.076, 7.634, 24.497], [9.109, 0.448, 15.919], [2.663, 9.384, 22.493], [2.605, 2.482, 17.002], [9.055, 4.613, 17.111], [10.422, 3.95, 18.486], [3.801, 3.898, 16.381], [7.881, 7.632, 24.437], [9.22, 0.622, 20.684], [3.878, 4.146, 20.242], [1.259, 7.637, 22.977], [9.4, 7.5, 20.148], [2.631, 0.634, 24.447], [2.782, 9.515, 20.364], [9.34, 7.293, 17.192], [3.927, 5.884, 24.074], [6.827, 4.124, 20.806], [6.51, 4.135, 22.971], [4.29, 9.212, 19.163], [10.322, 7.636, 24.501], [5.078, 4.134, 24.498], [2.633, 7.637, 24.449], [0.33, 6.354, 11.816], [1.411, 2.359, 18.76], [9.17, 9.384, 24.068], [2.667, 5.888, 22.492], [0.14, 2.386, 22.68], [5.386, 9.386, 22.681], [6.854, 1.959, 18.68], [9.172, 2.385, 24.069], [5.388, 0.475, 19.153], [0.131, 0.638, 19.282], [5.073, 0.635, 24.5], [2.879, 2.431, 20.37], [7.88, 0.637, 24.433], [10.32, 0.635, 24.497], [0.299, 7.794, 18.541], [6.671, 0.672, 20.853], [7.883, 4.137, 24.446], [6.886, 7.618, 20.879], [6.503, 0.636, 22.968], [7.914, 2.393, 22.485], [8.168, 9.238, 20.354], [0.142, 5.887, 22.684], [10.324, 4.133, 24.499], [1.463, 0.678, 20.845], [1.257, 0.636, 22.975], [9.172, 5.883, 24.071], [1.458, 9.563, 18.812], [1.463, 7.451, 16.827], [6.506, 7.636, 22.967], [6.974, 9.575, 18.83], [2.502, 5.66, 20.194], [2.13, 1.131, 15.701], [9.49, 9.615, 18.586], [2.665, 2.382, 22.494], [8.044, 5.916, 20.443], [5.387, 2.386, 22.68], [7.997, 2.366, 20.315], [1.893, 7.623, 20.649], [9.388, 2.085, 18.529], [7.838, 0.436, 17.387], [4.484, 0.552, 14.547], [6.803, 4.627, 14.091], [5.87, 0.144, 16.884], [3.908, 5.9, 12.849], [1.425, 4.046, 20.832], [9.903, 2.631, 14.745], [5.51, 7.936, 17.393], [3.489, 6.039, 18.311], [9.204, 4.214, 20.054], [3.942, 1.922, 18.465], [5.532, 4.177, 18.285], [3.374, 6.174, 14.81], [1.225, 4.057, 16.728], [7.726, 2.138, 13.491], [0.304, 9.296, 15.219]]}, "structure_after_r2SCAN": {"cell_angstrom": [10.5, 10.5, 30.0], "elements": "O O O O O O O O Si O Si O O O Si O Si O O Si O Si O O Si Si Si O O O Si O O O Si O Si O O O Si O O O O O O O O Si Si Si Si O Si O O O O Si O O Si O Si O Si O O O Si Si Hf O O Hf Hf O O O O Hf O O O O O Hf O Hf O O O O Hf O O Hf O Hf O Hf O O O O O O Hf O O O O Hf Hf Hf O Hf O O Hf O O O Hf O Hf O O O Hf Hf O O Hf O Hf O O O Hf O Hf O O Sc Ba Ba O Sc O Ba Ba O O O Ba O O O Ba", "tags": "00101010110110110010100000011110010101010110100010100010111100111010101121212222121221211112112121121212221122221211212211212212212211211112121111111111111111111", "positions_angstrom": [[5.346, 7.885, 5.818], [6.791, 5.822, 6.219], [8.267, 9.409, 10.013], [0.037, 2.566, 7.034], [7.48, 9.949, 12.414], [3.437, 4.273, 8.453], [8.854, 4.608, 12.83], [1.665, 0.792, 6.066], [3.098, 9.111, 11.347], [7.896, 1.447, 10.744], [1.586, 2.216, 6.828], [7.322, 5.291, 10.244], [1.903, 10.012, 10.637], [2.336, 8.826, 7.565], [8.458, 0.446, 9.582], [1.675, 3.092, 10.263], [7.77, 0.373, 6.667], [4.191, 5.452, 6.195], [5.937, 6.39, 12.289], [1.474, 7.513, 8.041], [8.269, 7.428, 11.766], [8.383, 5.905, 6.488], [7.542, 0.557, 8.262], [5.347, 9.317, 8.015], [9.937, 8.491, 6.278], [5.214, 8.133, 9.129], [2.143, 9.734, 6.204], [0.74, 3.801, 12.526], [5.59, 1.321, 12.085], [3.98, 8.526, 10.104], [0.43, 0.058, 10.959], [5.153, 6.782, 8.214], [8.458, 3.424, 8.354], [2.985, 2.202, 12.407], [2.932, 2.97, 9.268], [3.77, 9.745, 12.614], [5.375, 6.476, 6.617], [4.917, 3.859, 12.21], [8.534, 5.994, 8.114], [2.331, 7.802, 12.025], [9.028, 3.075, 6.856], [10.066, 9.462, 11.838], [9.773, 4.595, 10.246], [8.937, 9.77, 6.368], [2.773, 5.434, 11.172], [9.098, 7.178, 5.742], [3.725, 9.862, 5.762], [1.899, 6.135, 7.261], [10.104, 0.57, 9.633], [8.52, 4.809, 9.224], [7.226, 1.098, 12.18], [2.922, 4.879, 7.022], [5.168, 9.394, 6.386], [10.449, 7.977, 7.733], [9.332, 5.364, 16.836], [0.84, 8.941, 5.499], [6.406, 7.787, 10.119], [0.581, 1.323, 11.989], [8.116, 5.255, 15.795], [1.551, 2.627, 11.785], [6.382, 10.398, 5.953], [2.355, 1.893, 8.215], [1.7, 6.604, 11.095], [4.19, 2.373, 10.096], [8.517, 8.996, 11.546], [8.192, 1.866, 6.159], [4.456, 2.436, 11.697], [2.261, 3.598, 6.23], [1.497, 7.202, 9.61], [8.988, 4.465, 6.004], [10.057, 4.83, 11.862], [6.975, 6.638, 11.102], [5.059, 1.768, 23.679], [8.456, 5.482, 18.246], [3.77, 3.521, 24.049], [3.437, 5.204, 16.346], [2.394, 3.52, 22.579], [1.272, 8.77, 22.283], [9.052, 5.263, 22.089], [9.046, 8.765, 22.088], [5.11, 0.125, 20.282], [5.056, 8.768, 23.68], [2.01, 5.268, 18.435], [6.525, 5.269, 22.281], [6.21, 7.018, 24.1], [10.116, 0.12, 15.498], [3.798, 8.768, 22.097], [3.758, 1.939, 16.632], [10.219, 3.997, 16.926], [11.655, 3.336, 18.283], [4.912, 3.407, 16.004], [9.016, 7.017, 24.041], [10.356, -0.034, 20.3], [4.98, 3.564, 19.889], [2.393, 7.021, 22.581], [10.512, 6.921, 19.714], [3.765, 0.018, 24.051], [3.889, 8.895, 19.972], [10.26, 6.685, 16.773], [5.062, 5.268, 23.677], [7.954, 3.495, 20.408], [7.645, 3.52, 22.574], [5.384, 8.617, 18.757], [11.456, 7.021, 24.104], [6.212, 3.519, 24.102], [3.768, 7.021, 24.052], [0.32, 6.268, 11.856], [2.577, 1.7, 18.384], [10.304, 8.768, 23.672], [3.802, 5.272, 22.096], [1.274, 1.771, 22.283], [6.52, 8.771, 22.284], [8.011, 1.338, 18.269], [10.306, 1.77, 23.673], [6.511, -0.134, 18.755], [1.258, 0.03, 18.904], [6.208, 0.02, 24.104], [4.028, 1.816, 19.976], [9.015, 0.021, 24.037], [11.455, 0.019, 24.101], [1.282, 7.259, 18.007], [7.806, 0.076, 20.455], [9.018, 3.522, 24.05], [8.007, 7.012, 20.5], [7.638, 0.02, 22.572], [9.048, 1.777, 22.089], [9.28, 8.624, 19.977], [1.277, 5.271, 22.288], [11.459, 3.518, 24.103], [2.596, 0.071, 20.456], [2.391, 0.02, 22.579], [10.306, 5.267, 23.675], [2.528, 8.925, 18.46], [2.441, 6.97, 16.381], [7.64, 7.02, 22.571], [8.074, 8.937, 18.481], [3.63, 5.109, 19.817], [3.428, 0.449, 15.49], [10.564, 9.085, 18.073], [3.8, 1.766, 22.097], [9.204, 5.31, 20.08], [6.522, 1.771, 22.284], [9.128, 1.759, 19.93], [3.061, 7.019, 20.358], [10.543, 1.541, 18.263], [8.966, -0.192, 17.016], [5.56, -0.432, 14.386], [6.692, 4.252, 14.011], [6.96, -0.496, 16.57], [4.134, 5.65, 12.58], [2.5, 3.459, 20.335], [9.98, 2.54, 14.618], [6.667, 7.261, 17.149], [4.607, 5.532, 17.98], [10.358, 3.645, 19.775], [5.11, 1.385, 18.087], [6.65, 3.574, 17.965], [4.139, 5.7, 14.556], [2.32, 3.458, 16.459], [7.702, 1.812, 13.508], [1.627, 9.188, 14.64]]}, "run_times": ["melt and quench of 2 cells with the learned potential PET-MAD, 64 runs (161 atoms): 2,143 to 4,355 s each on 4 vCPUs (AMD EPYC, Intel Xeon).", "r²SCAN relaxation, 127 runs (161 atoms): 105 to 1,159 s each on 16 vCPUs (AMD EPYC, Intel Xeon).", "HSE06 single point, 4 runs (161 atoms): 403 to 1,160 s each on 16 vCPUs (AMD EPYC, Intel Xeon)."]}